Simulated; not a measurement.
{"formula": "AgBi6O4(AsO4)4", "space_group": "P-1", "property": "relaxed structure and formation energy", "method": {"name": "r²SCAN", "program": "dft", "known_error": "On oxides and halides in our tests, it missed measured formation enthalpies by 0.07 eV per atom and volumes by 1% on average. Its competing phases and elements may have used any of our builds. Put on one zero, their energies agreed within 0.13 meV per atom in nine of ten, but about one magnetic run in fifty ended in another state."}, "notes": ["A learned potential took the relaxation's first steps, and DFT finished it. No distortion of lower symmetry was looked for, except any that an order of spins or orbitals brings, so the crystal may be unstable against one.", "The values with spin–orbit coupling rest on a further run, with no atom moved and the spins started along c. All the others leave it out. In our tests on four compounds of Pb, formation energies lay 0.12 eV per atom below measured enthalpies on average without the coupling, and 0.03 below with it.", "The hull is built from a list of measured and predicted phases of these elements, in the same method. Most of those were relaxed by a learned potential and then loosely by DFT, which in a few left the potential's cell as it was.", "In our tests the cohesive energies of 22 transition metals missed by 0.4 eV per atom on average, and a compound carries its elements' errors in proportion.", "Without spin–orbit coupling, which lowers free atoms of Tl, Pb, Bi and Po, the cohesive energy is too high.", "A label such as Bi1 counts that element's sites, in the structure's order.", "Our list of phases has no other structure of this formula, so none was compared.", "r²SCAN can choose the wrong magnetic order, or give one to a crystal that really has none."], "caution": "Some of these results are doubtful; see the notes after them.", "values": {"formation_energy_eV_per_atom": -1.339, "energy_above_hull_meV_per_atom": 0, "cohesive_energy_eV_per_atom": 4.08, "band_gap_eV": 0.77, "gap_is_direct": false, "least_direct_gap_eV": 1.13, "density_g_per_cm3": 7.34, "volume_Å3_per_atom": 14.45, "magnetic_order": "ferromagnetic", "kind_of_order_is_decided_in_this_method": false, "net_moment_μB_per_formula_unit": 1.0, "formation_energy_with_spin_orbit_eV_per_atom": -1.244, "band_gap_with_spin_orbit_eV": 0.77, "dimensions_of_bonding": 3, "is_polar": false, "nearest_neighbours_Å": {"As–O": 1.68, "Bi–O": 2.07, "Ag–O": 2.18}, "neighbours": {"Ag": "8 O (4 at 2.18 to 2.26 and 4 at 2.83 to 3.01 Å) [2 more O at 3.31 Å]", "Bi1": "6 O (5 at 2.07 to 2.56 and 1 at 2.96 Å) [1 more O at 3.29 Å]", "Bi2": "6 O (5 at 2.15 to 2.45 and 1 at 2.76 Å) [2 more O at 3.22 to 3.31 Å]", "Bi3": "8 O at 2.24 to 2.92 Å [1 more O at 3.22 Å]", "As1 and As2": "4 O at 1.68 to 1.71 Å [AsO₄ tetrahedron, angles 103 to 113°]", "O1, O8 and O10": "1 As at 1.68 to 1.70 Å and 2 Bi (1 at 2.27 to 2.37 and 1 at 2.76 to 2.96 Å)", "O2 and O3": "1 As at 1.70 to 1.71 Å, 1 Ag at 2.18 to 2.26 Å (As–O–Ag 106 to 117°) and 1 Bi at 2.56 Å", "O4 and O5": "1 As at 1.69 to 1.70 Å and 2 Bi at 2.38 to 2.58 Å", "O6": "3 Bi (1 at 2.07, 1 at 2.24 and 1 at 2.27 Å) and 1 Ag at 3.01 Å", "O7": "1 As at 1.68 Å, 1 Bi at 2.29 Å (As–O–Bi 136°) and 1 Ag at 2.83 Å", "O9": "4 Bi (3 at 2.15 to 2.27 and 1 at 2.85 Å)"}, "shortest_distances_of_other_pairs_Å": {"Ag–As": 3.17, "Bi–Bi": 3.48, "Ag–Bi": 3.96}, "lowest_mixture_of_other_formulas": [{"formula": "BiAsO4", "space_group": "I4_1/a", "share_of_atoms": 0.765, "formation_energy_eV_per_atom": -1.43, "structure_is_from": "the Materials Project"}, {"formula": "Ag2BiO3", "space_group": "Pnn2", "share_of_atoms": 0.097, "formation_energy_eV_per_atom": -0.641, "structure_is_from": "the Materials Project"}, {"formula": "Bi4O7", "space_group": "P-1", "share_of_atoms": 0.089, "formation_energy_eV_per_atom": -1.197, "structure_is_from": "the Materials Project"}, {"formula": "Bi24O33(AsO4)2", "space_group": "P222", "share_of_atoms": 0.049, "formation_energy_eV_per_atom": -1.328, "structure_is_by_analogy": true}], "energy_above_that_mixture_meV_per_atom": -11}, "structure": {"cell": {"a": 7.044, "b": 7.672, "c": 9.48, "alpha": 105.56, "beta": 95.73, "gamma": 111.47}, "sites": [["Ag", "1a", 0, 0, 0], ["Bi", "2i", 0.1985, 0.7146, 0.6749], ["Bi", "2i", 0.3475, 0.1354, 0.5144], ["Bi", "2i", 0.4275, 0.7819, 0.0697], ["As", "2i", 0.0607, 0.2643, 0.7696], ["As", "2i", 0.3438, 0.393, 0.243], ["O", "2i", 0.0698, 0.8162, 0.4115], ["O", "2i", 0.1062, 0.2162, 0.2363], ["O", "2i", 0.094, 0.8262, 0.117], ["O", "2i", 0.1584, 0.5152, 0.8333], ["O", "2i", 0.2499, 0.1768, 0.7581], ["O", "2i", 0.3491, 0.9059, 0.8914], ["O", "2i", 0.3736, 0.3454, 0.0648], ["O", "2i", 0.3442, 0.6192, 0.313], ["O", "2i", 0.4487, 0.9638, 0.6257], ["O", "2i", 0.4624, 0.6163, 0.6409]], "relaxed_in": "r²SCAN", "before_relaxation": {"source": "a guess, made by putting other elements into another crystal's structure, and relaxing or resizing it with learned potentials", "space_group": "P-1", "cell": {"a": 7.048, "b": 7.748, "c": 9.42, "alpha": 105.79, "beta": 95.06, "gamma": 111.57}, "sites": [["Ag", "1a", 0, 0, 0], ["Bi", "2i", 0.1964, 0.7072, 0.6729], ["Bi", "2i", 0.3443, 0.1332, 0.5153], ["Bi", "2i", 0.4351, 0.7897, 0.0743], ["As", "2i", 0.0532, 0.2643, 0.7673], ["As", "2i", 0.3393, 0.3956, 0.2511], ["O", "2i", 0.066, 0.8121, 0.4173], ["O", "2i", 0.1082, 0.2384, 0.2687], ["O", "2i", 0.1143, 0.8345, 0.1301], ["O", "2i", 0.1571, 0.5137, 0.8342], ["O", "2i", 0.2429, 0.1771, 0.758], ["O", "2i", 0.3482, 0.9017, 0.8908], ["O", "2i", 0.3543, 0.3278, 0.0677], ["O", "2i", 0.3545, 0.628, 0.3097], ["O", "2i", 0.4464, 0.9647, 0.6282], ["O", "2i", 0.4652, 0.6142, 0.6367]]}}, "notes_on_the_results": {"notes": ["Another state ties with parallel spins, which are shown by convention.", "Through its 8 O, Ag shares edges with 6 Bi and 2 As, and corners with 2 As. Through its 6 O, Bi1 shares edges with 1 Ag and 4 Bi, and corners with 4 As. Through its 6 O, Bi2 shares a face with 1 Bi, edges with 3 Bi, and corners with 1 Bi (Bi–O–Bi 127°) and 4 As. Through its 8 O, Bi3 shares a face with 1 Bi, edges with 2 Ag and 3 Bi, and corners with 1 Bi and 5 As. Through its 4 O, As1 shares corners with 1 Ag and 7 Bi. Through its 4 O, As2 shares an edge with 1 Ag, and corners with 6 Bi.", "The formation energy is relative to fcc Ag, rhombohedral Bi, black As (not its usual form) and O₂ molecules.", "The relaxed crystal is itself among the listed phases, one built by analogy with a form of PbBi₆As₄O₂₀.", "The magnetic order is undecided, since the lowest states are too close to rank with confidence. The spins lie 7.0 Å or more apart and hardly couple, so they would be paramagnetic at all but the lowest temperatures.", "The gap depends on the order: in r²SCAN and on the same k-points, another state, with opposed spins and no net moment, has a gap that is 0.09 eV wider.", "The band gap runs from the top of the valence bands at a point near k = (−0.1, 0.28, 0.15) in the majority spin to the bottom of the conduction bands at the zone-boundary point k = (0.5, 0, −0.5) in the other. The least direct gap within one spin lies at a point near k = (−0.33, 0.08, 0.31). Here k is in the reciprocal axes of the conventional cell.", "Without a U, the gap in r²SCAN of a compound with moments on an open d shell can be several times too narrow."]}, "run_times": {"relaxation_and_ground_state": ["The learned potential PET-MAD, first guess at the structure, which DFT may not use (31 atoms): 17 s on 4 vCPUs (Intel Xeon).", "r²SCAN single point (31 atoms, 24 k-points, spin-polarised): 17 s on 16 vCPUs (AMD EPYC).", "r²SCAN relaxation (31 atoms, 48 k-points, spin-polarised, 9 steps): 67 s on 16 vCPUs (AMD EPYC).", "r²SCAN single point, 15 runs: from 9 s (31 atoms, 36 k-points, light settings) to 93 s (62 atoms, 48 k-points, spin-polarised) on 16 vCPUs (AMD EPYC), summing to 6.7 min.", "r²SCAN single point with band energies, 4 runs (31 atoms, spin-polarised): from 29 s (36 k-points, bands at 22 k-points) to 1.9 min (96 k-points, bands at 191 k-points) on 16 vCPUs (AMD EPYC), summing to 4.7 min.", "r²SCAN+SOC single point with band energies (31 atoms, 36 k-points, bands at 22 k-points): 99 s on 16 vCPUs (AMD EPYC).", "Together these used 3.9 vCPU-hours."]}}